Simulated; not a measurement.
{"formula": "LiBa2AlS4", "space_group": "P2_1/m", "property": "band gap", "method": {"name": "HSE06, without phonons or spin–orbit coupling, but for the values that name the coupling", "program": "dft", "known_error": "In our tests on 150 semiconductors to which it gave 1 to 4 eV, HSE06 missed the measured gap by 0.3 eV on average, and was up to about 1 eV too narrow in ionic ones."}, "notes": ["Coordinates of k are in the reciprocal axes of the conventional cell."], "structure": {"cell": {"a": 7.207, "b": 6.938, "c": 8.212, "beta": 106.55}, "sites": [["Li", "2e", 0.2179, 0.25, 0.3054], ["Ba", "2e", 0.741, 0.25, 0.4355], ["Ba", "2e", 0.7604, 0.25, 0.9406], ["Al", "2e", 0.2203, 0.25, 0.8028], ["S", "2e", 0.3911, 0.25, 0.0807], ["S", "2e", 0.3998, 0.25, 0.6157], ["S", "4f", 0.0128, 0.0027, 0.7465]], "relaxed_in": "r²SCAN+rVV10", "starting_structure": "a calculated one from the Open Quantum Materials Database"}, "values": {"band_gap_eV": 3.18, "gap_type": "indirect", "valence_top_at": "Γ", "conduction_bottom_at": "zone-boundary point k = (0.5, 0, 0)", "least_direct_gap_eV": 3.3, "least_direct_gap_at": "zone-boundary point k = (0.5, 0, 0)", "band_gap_with_spin_orbit_eV": 3.17}, "ground_state": {"method": "r²SCAN+rVV10", "program": "dft", "energy_above_hull_meV_per_atom": 0, "band_gap_eV": 2.59, "magnetic_order": "none"}, "notes_on_the_results": {"notes": ["The gap with spin–orbit coupling is HSE06's, less the 0.01 eV that the coupling takes from the gap in r²SCAN on this structure."]}, "run_times": {"this_property": ["HSE06 single point with band energies (16 atoms, 24 k-points, bands at 3 k-points): 27 s on 16 vCPUs (AMD EPYC).", "r²SCAN single point (16 atoms, 24 k-points): 8 s on 4 vCPUs (AMD EPYC).", "r²SCAN single point (16 atoms, 96 k-points): 6 s on 16 vCPUs (AMD EPYC).", "r²SCAN single point with band energies, 2 runs (16 atoms, 24 k-points): 7 s (bands at 31 k-points) and 11 s (bands at 85 k-points) on 16 vCPUs (AMD EPYC).", "r²SCAN single point with band energies (16 atoms, 24 k-points, bands at 10 k-points): 12 s on 4 vCPUs (AMD EPYC).", "r²SCAN+SOC single point with band energies (16 atoms, 24 k-points, with a search for the band edges over many further k-points): 21 s on 16 vCPUs (AMD EPYC).", "Together these used 21 vCPU-minutes.", "Of these, the runs added for a study of the band edges with spin–orbit coupling (methods run: r²SCAN, r²SCAN+SOC) used 13 vCPU-minutes.", "A calculation may also rest on runs that weren't added for it."]}}